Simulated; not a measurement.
{"formula": "K2YAcSe4", "space_group": "P2/m", "property": "orbital make-up of the electronic states", "method": {"name": "r²SCAN+rVV10, with Löwdin's projections of the states", "program": "our DFT code", "known_error": "In our tests on 61 crystals, our DFT code and VASP agreed within 0.05 eV on a centre and 1 point on a share nine times in ten, but another choice of orbitals often changes a share by 10 to 60% of itself, and typically moves a centre by 0.1 eV, or by 0.3 for an early metal's d and 0.7 for a metal's p."}, "notes": ["Our DFT code projects the states on free atoms' orbitals, made orthogonal by Löwdin's method, and our own script averages over energy, so counts and shares are approximate.", "A shell's centre is the mean energy of the middle 80% of its filled states, over all its element's atoms, and its marks are the means around their 10% and 90% points. Its count includes its share of the bonds, so a formally empty shell has one too.", "Energies are from the valence-band top, and states are counted down to −12 eV, or −17 for K 3p, Y 4d, Ac 6d and Se 4p. A shell may have gaps between its marks, so its centre is a mean and needn't be a level. Weight in a distant band can pull a mark far out, and the centre too.", "The shares of the highest filled and the lowest empty state are means over any states that are degenerate with them. Those within 0.3 eV can differ, since a flatter band nearby can outweigh that state.", "The rest of the states lies in shells that aren't named, such as most elements' outer s, or in no orbital, as between the atoms. Most metals' empty p shells aren't projected on, so their neighbours' counts and shares take in part of that weight.", "The d shells of Y and Ac are wide enough to take in part of the neighbours' states, so their weight in the filled states can be too high.", "The f shell of Ac is empty in the free atom, so its count is mixed in from other states, and its weight in the filled states depends much on the projection.", "These states are calculated without spin–orbit coupling, which would split Se 4p.", "The remaining notes are on the crystal's structure and ground state.", "The gap in r²SCAN+rVV10 is typically 20 to 30% too narrow, by our tests.", "With spin–orbit coupling a gap in r²SCAN+rVV10 is usually too narrow, so it needn't be nearer the real one than the gap without."], "structure": {"cell": {"a": 7.579, "b": 4.365, "c": 7.981, "beta": 108.37}, "sites": [["K", "1a", 0, 0, 0], ["K", "1e", 0.5, 0.5, 0], ["Y", "1f", 0, 0.5, 0.5], ["Ac", "1g", 0.5, 0, 0.5], ["Se", "2m", 0.2208, 0, 0.7104], ["Se", "2n", 0.2422, 0.5, 0.2816]], "relaxed_in": "r²SCAN+rVV10", "starting_structure": "a calculated one from the Alexandria database"}, "values": {"filled_shells": {"K 3p": {"electrons_per_atom": 6.0, "centre_eV": -12.93, "lower_mark_eV": -13.2, "upper_mark_eV": -12.6}, "Y 4d": {"electrons_per_atom": 1.7, "centre_eV": null, "lower_mark_eV": null, "upper_mark_eV": -0.9}, "Ac 6d": {"electrons_per_atom": 1.8, "centre_eV": null, "lower_mark_eV": null, "upper_mark_eV": -0.9}, "Ac 5f": {"electrons_per_atom": 0.5, "centre_eV": -1.92, "lower_mark_eV": -10.3, "upper_mark_eV": -0.3}, "Se 4p": {"electrons_per_atom": 4.9, "centre_eV": -1.23, "lower_mark_eV": -2.3, "upper_mark_eV": -0.4}}, "shares_within_0.3_eV_of_the_valence_band_top_percent": {"Se 4p": 91, "Ac 5f": 4, "Ac 6d": 1, "Y 4d": 1, "the rest": 3}, "shares_within_0.3_eV_of_the_conduction_band_bottom_percent": {"Y 4d": 43, "Ac 6d": 34, "Se 4p": 8, "Ac 5f": 1, "the rest": 14}, "shares_of_the_highest_filled_state_percent": {"Se 4p": 92, "Ac 5f": 5, "the rest": 2}, "shares_of_the_lowest_empty_state_percent": {"Y 4d": 45, "Ac 6d": 34, "Se 4p": 8, "the rest": 13}}, "ground_state": {"method": "r²SCAN+rVV10", "program": "our DFT code", "energy_above_hull_meV_per_atom": 23, "magnetic_order": "none"}, "notes_on_the_results": {"notes": ["Part of Y 4d lies far down, among the s bands, which pull its lower mark down to −9.9 eV, and can pull its centre too, which comes out at −2.22 eV, so neither is given as a value.", "Part of Ac 6d lies far down, among the s bands, which pull its lower mark down to −11.3 eV, and can pull its centre too, which comes out at −2.92 eV, so neither is given as a value.", "The highest energy at which K 3p holds most of the states is −12.59 eV, and the next band begins 0.80 eV above that."]}, "run_times": {"this_property": ["Our DFT code, r²SCAN+rVV10 single point with density of states (8 atoms, 96 k-points, 832-point k-mesh for the density of states): 1.8 min on 16 vCPUs (Intel Xeon)."]}}